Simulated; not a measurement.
{"film": "amorphous In–Ga–Zn oxide (In:Ga:Zn = 3:1:2)", "defect": "one added H", "method": "Plane-wave PAW DFT in VASP 6.6.1, with the potentials In_d, Ga_d_GW, Zn, O and H, at 450 eV, in a periodic amorphous cell of about 72 metal atoms, made self-consistent at the one k-point (¼, ¼, ¼). Each run begins with a rough one in PBEsol, which in a charged cell gives a BRMIX warning, as it starts from neutral atoms. Every run is a single point at a structure that r²SCAN relaxed in our DFT code, in a cell that a learned potential had quenched. A defect's structure is a minimum from a search about one site. It needn't be the lowest there, nor its charge the stable one. The cell has one defect for about 100 O, and a uniform background cancels any charge. Its O are matched to the perfect film's by the least movement, which also names any vacant site, and a distance from the defect is from the nearest of that site and its H. The O K edge is the absorption of X-rays by one O's 1s electron, in the dipole approximation, as the mean of three polarisations. The cell is made self-consistent, without spin, with a whole 1s electron or half of one taken from that O and from the cell, in the meta-GGA r²SCAN or LAK. With that density held, the empty levels are found at four special k-points. A line's energy is its level, plus the cost in total energy of the whole hole in the same functional, plus one constant for each method, which puts crystalline ZnO's highest peak at 537.6 eV, the median of seven published spectra, which span 1.1 eV. Lines are Gaussians, 1 eV wide at half height, and there are no vibrations or excitations of a second electron. Everything is for 528 to 548 eV. The edge is where the cross-section first reaches 0.25 Mb, the mean energy is weighted by it, and a peak is a maximum that stands out by 3% of the highest. An initial-state shift is the depth of r²SCAN's 1s level with no hole, less the mean in the perfect cell. For that, the levels of the half of the atoms that lie furthest from the defect are aligned with the perfect cell's. The O is the hydroxyl's, or at a vacancy the one within 4 Å whose level the vacancy changes most, up or down. It's compared with the O at the same site of the perfect film. A film's spectrum would be the mean over all its O. The initial-state shifts aren't corrected for the charged defect's periodic images or background. In, Ga and Zn count as bonded to O within 2.65, 2.35 and 2.5 Å, and to H within 2.45, 2.2 and 2.25, and H to O within 1.3.", "film's_making": "The film is modelled by 7 cubic, periodic and stoichiometric cells of 168 atoms, with no surface and no hydrogen of their own. A learned potential cooled each from a melt, at 10 K/ps from 1,900 to 700 K, at no pressure. 1 more of this film's cells was dropped for beginning to crystallise. r²SCAN relaxed the cells to zero pressure, though a cube keeps a shear stress of about 1 GPa, and aged them: it put a vacancy (neutral, and +2) or a proton at each O, or a hydride beside each metal atom, relaxed, undid that and relaxed again, and kept any form that was over 0.04 eV lower with no O–O or metal–metal bond. A wider search can still find lower ones. A sputtered or ALD film isn't made so, and its structure may differ.", "known_errors": "At three sites in r²SCAN with a whole hole, a 3×3×3 mesh in place of the four k-points changed the cross-section by 1% on average, and moved the edge and peaks by at most 0.1 eV, though a faint peak can come or go. No larger cell was tried, and no second code has repeated a spectrum.", "lab_check": "Six measured peaks of crystalline β-Ga₂O₃, In₂O₃ and Mg(OH)₂ were compared with our nearest ones. On the scale that we had fixed beforehand, from the highest peaks of ZnO and MgO, r²SCAN's with a whole hole were 1.0 eV off on average, or 30% of the peaks' spacing, which misses our bar of 15%. That matched different peaks of MgO, so after seeing the spectra we set the scale here on ZnO alone. On it the miss is 0.5 eV (15%) with a whole hole in either functional, which is no fresh test. Half a hole does as well on the oxides, but gives no separate first peak in the hydroxide. The heights weren't checked, and we found no measured spectrum of a film like these or of a defect.", "series": "O K edges: added H atoms in amorphous In–Ga–Zn oxide (In:Ga:Zn = 3:1:2)", "cell": {"name": "cell 7, site 76", "atoms_with_no_defect": "In36 Ga12 Zn24 O96", "side_Å": 12.89, "film's_density_g/cm³": 6.19}, "charge": "+1", "hydrogen_is": "a hydroxyl", "atoms_within_4_Å_of_the_defect_or_described_below,_by_their_numbers_in_this_cell,_xyz_in_Å": "H 168: 0.00 0.00 0.00; O 139: -0.42 0.07 -0.87; O 117: -0.17 0.22 2.16; Zn 64: -2.18 0.60 -0.47; Zn 68: 0.86 0.84 -2.16; O 122: 2.39 -0.07 0.66; Zn 65: 1.64 0.97 2.11; O 83: -1.71 2.28 0.83; O 129: -1.37 -2.60 0.71; Ga 46: 2.26 -1.90 0.80; Zn 67: -0.13 3.14 0.03; O 144: 1.52 -2.76 -0.64; O 156: 1.07 2.70 -1.43; Ga 39: -1.26 1.62 2.51; In 31: -0.82 -1.76 2.67; Ga 45: -0.20 -3.40 -0.44; O 102: 1.14 -2.45 2.19; O 111: 1.21 2.89 1.53; O 152: 0.91 -0.77 -3.40; O 76: -3.49 -0.95 -0.67; Ga 36: -3.12 -2.04 0.76; O 150: -2.93 -1.18 2.39; O 107: 2.93 0.92 -2.53; In 15: 3.91 0.35 -0.72", "about_this_form": ["A wider search in r²SCAN has since found a lower form at this site and charge."], "O": "atom 139", "is": "a hydroxyl's O", "neighbours_(and_how_many_O_each_metal_has)": "Zn at 1.88 Å (4 O), Zn at 1.97 Å (5 O); H at 0.972 Å", "from_the_defect_Å": 0.97, "in_the_perfect_film": "Zn at 1.89 Å (4 O), Zn at 1.97 Å (4 O), In at 2.35 Å (6 O), In at 2.40 Å (6 O)", "moved_from_there_Å": 1.68, "initial-state_shift_in_r²SCAN_eV": 0.41, "of_which_the_change_from_the_perfect_film_eV": 0.67, "absorption_in_the_perfect_film": {"cross-section_in_Mb_at_every_0.5_eV_from_528_eV": {"r²SCAN, whole hole": "0.00 0.00 0.00 0.00 0.02 0.06 0.16 0.35 0.57 0.76 0.84 0.85 0.78 0.59 0.49 0.53 0.64 0.74 0.86 0.90 0.86 0.79 0.67 0.58 0.58 0.54 0.43 0.34 0.32 0.33 0.32 0.33 0.34 0.34 0.35 0.34 0.32 0.34 0.37 0.37 0.37", "r²SCAN, half a hole": "0.00 0.00 0.00 0.01 0.04 0.09 0.20 0.37 0.60 0.78 0.87 0.93 0.85 0.67 0.57 0.62 0.74 0.84 0.91 0.98 1.01 0.95 0.83 0.80 0.82 0.73 0.53 0.42 0.41 0.40 0.41 0.44 0.42 0.41 0.39 0.36 0.36 0.39 0.40 0.40 0.41", "LAK, whole hole": "0.00 0.00 0.00 0.01 0.03 0.10 0.23 0.41 0.59 0.74 0.80 0.82 0.73 0.55 0.48 0.53 0.61 0.70 0.83 0.86 0.81 0.75 0.65 0.57 0.56 0.52 0.42 0.33 0.31 0.33 0.32 0.33 0.33 0.33 0.34 0.33 0.32 0.33 0.36 0.35 0.35"}, "peaks_in_eV_(and_Mb)": {"r²SCAN, whole hole": "533.5 (0.85), 537.4 (0.90)", "r²SCAN, half a hole": "533.5 (0.93), 538.0 (1.01), 543.5 (0.44)", "LAK, whole hole": "533.4 (0.82), 537.3 (0.87)"}, "edge_eV": {"r²SCAN, whole hole": 531.25, "r²SCAN, half a hole": 531.16, "LAK, whole hole": 531.07}, "mean_energy_eV": {"r²SCAN, whole hole": 538.29, "r²SCAN, half a hole": 538.41, "LAK, whole hole": 538.22}}, "absorption_with_the_defect": {"cross-section_in_Mb_at_every_0.5_eV_from_528_eV": {"r²SCAN, whole hole": "0.00 0.00 0.00 0.00 0.00 0.00 0.00 0.01 0.02 0.07 0.13 0.23 0.38 0.58 0.79 1.05 1.28 1.53 1.58 1.15 0.79 0.67 0.66 0.65 0.62 0.61 0.54 0.53 0.56 0.52 0.46 0.44 0.43 0.41 0.35 0.34 0.39 0.42 0.45 0.44 0.40", "r²SCAN, half a hole": "0.00 0.00 0.00 0.00 0.00 0.00 0.00 0.02 0.04 0.07 0.13 0.21 0.31 0.39 0.45 0.54 0.73 1.01 1.25 1.36 1.23 1.01 0.93 0.85 0.88 0.86 0.78 0.80 0.82 0.72 0.64 0.59 0.55 0.48 0.42 0.43 0.45 0.50 0.55 0.52 0.47", "LAK, whole hole": "0.00 0.00 0.00 0.00 0.00 0.00 0.00 0.01 0.02 0.07 0.14 0.23 0.39 0.63 0.87 1.12 1.29 1.48 1.52 1.11 0.79 0.67 0.64 0.63 0.59 0.57 0.52 0.49 0.53 0.52 0.46 0.43 0.42 0.41 0.36 0.33 0.36 0.40 0.42 0.43 0.39"}, "peaks_in_eV_(and_Mb)": {"r²SCAN, whole hole": "536.8 (1.62), 547.2 (0.45)", "r²SCAN, half a hole": "537.5 (1.36), 541.8 (0.82), 547.0 (0.55)", "LAK, whole hole": "536.8 (1.56)"}, "edge_eV": {"r²SCAN, whole hole": 533.58, "r²SCAN, half a hole": 533.71, "LAK, whole hole": 533.58}, "mean_energy_eV": {"r²SCAN, whole hole": 539.4, "r²SCAN, half a hole": 540.17, "LAK, whole hole": 539.31}}, "change_from_the_perfect_film_eV": {"edge": {"r²SCAN, whole hole": 2.33, "r²SCAN, half a hole": 2.55, "LAK, whole hole": 2.51}, "mean energy": {"r²SCAN, whole hole": 1.11, "r²SCAN, half a hole": 1.75, "LAK, whole hole": 1.09}}, "run_times": ["r²SCAN ground state, with core levels and field gradients, in VASP, 2 runs (168 to 169 atoms): 591 to 721 s each on 16 vCPUs (AMD EPYC).", "r²SCAN single point with a core hole, and its absorption at that density, in VASP, 2 runs (168 to 169 atoms): 1,722 to 3,035 s each on 16 vCPUs (AMD EPYC).", "r²SCAN single point with half a core hole, and its absorption at that density, in VASP, 2 runs (168 to 169 atoms): 2,191 to 2,966 s each on 16 vCPUs (AMD EPYC).", "LAK single point with a core hole, and its absorption at that density, in VASP, 2 runs (168 to 169 atoms): 1,968 to 3,035 s each on 16 vCPUs (Intel Xeon).", "LAK ground state, with core levels and field gradients, in VASP, 2 runs (168 to 169 atoms): 786 to 826 s each on 16 vCPUs (AMD EPYC)."]}